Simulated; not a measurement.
{"material": "amorphous Si₇₆Mg₂₄ oxide", "family": "silicate glasses and oxynitrides", "design": {"base": "Si", "second": "Mg", "second_percent": 24, "third": null, "third_percent": 0, "fourth": null, "fourth_percent": 0, "nitrogen": 0}, "nominal_atomic_percent": {"Mg": 8.7, "O": 63.77, "Si": 27.54}, "method": "One cell of this glass, which learned potentials quenched from the melt and DFT then relaxed. One cell's values scatter about the glass's. Springs kept the hot anions from pairing. So fast a quench leaves more disorder than a real glass has, and the composition may really crystallise or unmix. VASP then calculated the cells in r²SCAN+rVV10 at one k-point, without spin. A cell counts as relaxed if no force is over 0.15 eV/Å. A learned potential proposes how the ions follow a strain or a field, and directions in which it slides are pinned. That can leave one cell's modulus a fifth too high. The moduli are Voigt's averages, an upper bound. Neighbours are counted within 1.32 times the cation's usual distance to its three nearest anions, and their means are over the cations. The mean bond length averages each kind of bond's median. The formation energy is from the elements' crystals and molecules, whose runs had their own cutoff and k-meshes, with no correction. The electrons' responses are plain r²SCAN's. The spectrum is of independent electrons on a finer mesh, with the empty bands raised by HSE06's shift. Tauc's line is fitted where α is 30,000 to 200,000 per cm, and no gap is given where it ends well below the cells' lowest transitions. The index is at 633 nm, from ε∞ in a finite field, with that spectrum's dispersion.", "check_against_measurements": {"summary": "Against measurements on dense films and bulk glasses of oxides and oxynitrides, this method's mean error, and its root-mean-square error in a change, were: density 1% low and 5% (45 cases); Young's modulus 18% low and 21% (29 cases); index 1% high and 3% (34 cases); dielectric constant κ 3% low and 37% (76 cases); Tauc gap 13% low and 23% (31 cases, and 1 with no value). Over amorphous materials of all sorts, they were 1% high and 2% for 50 bond lengths, and 1% high and 13% for 53 coordination numbers. No formation energy or thermal conductivity was compared.", "properties": {"density": {"bar": "met", "least_change_taken_as_resolved": "12%"}, "Young's modulus": {"bar": "missed, with an error in a change of 21% (23% among films), against a bar of 11% and 64% for predicting no change", "least_change_taken_as_resolved": "26%"}, "refractive index": {"bar": "missed, with an error in a change of 4.1% among films, against a bar of 3.5% and 19% for predicting no change", "least_change_taken_as_resolved": "7%"}, "dielectric constant κ": {"bar": "missed, with an error in a change of 37% (45% among films), against a bar of 15% and 90% for predicting no change", "least_change_taken_as_resolved": "45%"}, "Tauc gap": {"bar": "missed, with an error in a change of 23%, against a bar of 9% and 39% for predicting no change", "least_change_taken_as_resolved": "26%"}, "mean bond length": {"bar": "missed, with an error in a change of 2.7% among films, against a bar of 2% and 22% for predicting no change", "least_change_taken_as_resolved": "4%"}, "mean coordination number": {"bar": "missed, with an error in a change of 13% (15% among films), against a bar of 10% and 69% for predicting no change", "least_change_taken_as_resolved": "17%"}}}, "atoms_in_the_cell": {"Mg": 9, "O": 63, "Si": 27}, "density_g_per_cm3": 2.351, "youngs_modulus_gpa": 87.23, "mean_coordination": 4.083, "mean_bond_length_angstrom": 1.718, "formation_energy_ev_per_atom": -2.967, "bulk_modulus_gpa": 58.002, "shear_modulus_gpa": 34.91, "failures": [], "structure_from_the_learned_potential": {"cubic_cell_side_angstrom": 11.213, "positions_angstrom": {"Mg": [[4.857, 7.45, 9.567], [5.535, 2.058, 0.54], [7.764, 9.108, 9.027], [5.685, 0.632, 4.317], [7.306, 0.437, 10.308], [4.016, 7.458, 6.547], [0.316, 1.74, 1.106], [7.134, 8.945, 5.368], [3.385, 2.668, 2.644]], "O": [[8.473, 10.675, 2.343], [10.781, 7.345, 5.227], [5.914, 10.252, 3.045], [3.858, 8.572, 2.619], [4.783, 8.791, 7.995], [8.24, 3.423, 8.4], [8.018, 2.812, 3.526], [3.849, 10.774, 4.192], [4.155, 6.086, 8.315], [1.265, 3.087, 5.401], [6.85, 7.645, 9.939], [2.067, 4.757, 0.152], [0.118, 7.372, 7.789], [3.794, 11.056, 8.972], [1.285, 0.167, 4.724], [1.932, 9.202, 8.653], [4.297, 7.402, 0.214], [10.32, 9.213, 3.588], [6.591, 6.301, 1.06], [11.197, 0.292, 10.723], [0.376, 5.238, 6.38], [10.373, 2.011, 8.956], [7.8, 9.636, 7.159], [6.513, 2.166, 10.03], [5.677, 3.904, 8.166], [3.647, 2.697, 0.663], [1.503, 7.049, 10.051], [6.261, 10.287, 9.545], [10.112, 3.038, 6.61], [8.773, 4.942, 1.213], [6.556, 3.599, 1.403], [10.346, 9.497, 0.933], [8.817, 10.461, 10.136], [7.25, 11.185, 5.185], [7.047, 4.681, 10.309], [10.838, 8.972, 9.689], [11.139, 0.127, 2.381], [3.461, 4.009, 4.163], [1.335, 2.363, 10.559], [6.535, 0.421, 0.9], [11.039, 5.962, 0.483], [10.144, 2.755, 1.865], [3.404, 3.669, 9.383], [5.402, 2.104, 3.055], [8.244, 7.806, 4.431], [1.355, 0.622, 8.441], [5.198, 8.724, 5.063], [1.584, 1.913, 2.724], [3.385, 3.924, 6.855], [4.175, 5.991, 2.621], [5.795, 0.135, 7.263], [6.027, 4.557, 3.799], [3.427, 1.708, 5.347], [10.0, 6.759, 2.754], [2.134, 7.332, 6.104], [10.376, 1.663, 4.226], [2.053, 7.018, 1.471], [8.837, 7.385, 0.395], [8.412, 1.036, 7.433], [2.801, 10.606, 6.629], [10.257, 4.157, 4.255], [4.655, 6.082, 5.387], [6.87, 8.963, 1.06]], "Si": [[4.661, 9.371, 3.727], [9.766, 7.727, 4.053], [2.789, 0.194, 5.261], [11.073, 3.924, 5.647], [4.597, 5.33, 4.048], [2.443, 10.642, 8.204], [10.009, 10.154, 2.364], [0.527, 1.047, 3.617], [6.841, 3.511, 9.202], [7.218, 7.597, 0.285], [6.558, 3.271, 3.037], [9.279, 2.369, 7.788], [7.375, 11.16, 6.777], [2.676, 3.402, 10.771], [0.655, 6.863, 6.314], [3.675, 7.237, 1.657], [6.969, 10.378, 1.792], [9.685, 6.298, 1.263], [1.381, 6.236, 0.236], [9.663, 2.898, 3.361], [10.271, 10.092, 10.665], [7.263, 4.891, 0.671], [5.159, 10.316, 8.404], [4.161, 4.504, 8.168], [2.864, 3.263, 5.52], [0.48, 1.348, 9.556], [0.811, 8.091, 9.027]]}}, "structure_relaxed_by_dft": {"cubic_cell_side_angstrom": 11.192, "positions_angstrom": {"Mg": [[4.829, 7.441, 9.547], [5.522, 2.049, 0.532], [7.746, 9.089, 9.018], [5.67, 0.638, 4.325], [7.319, 0.456, 10.297], [4.01, 7.459, 6.541], [0.332, 1.721, 1.102], [7.125, 8.935, 5.367], [3.376, 2.665, 2.634]], "O": [[8.469, 10.648, 2.338], [10.744, 7.308, 5.221], [5.911, 10.236, 3.051], [3.856, 8.555, 2.612], [4.778, 8.788, 7.985], [8.231, 3.435, 8.389], [7.994, 2.802, 3.517], [3.836, 10.753, 4.174], [4.13, 6.088, 8.292], [1.256, 3.062, 5.374], [6.809, 7.638, 9.922], [2.063, 4.74, 0.168], [0.135, 7.348, 7.774], [3.792, 11.054, 8.959], [1.275, 0.165, 4.727], [1.948, 9.179, 8.651], [4.281, 7.378, 0.212], [10.307, 9.191, 3.601], [6.567, 6.294, 1.08], [0.0, 0.28, 10.71], [0.404, 5.223, 6.352], [10.359, 2.013, 8.945], [7.794, 9.621, 7.15], [6.492, 2.17, 10.0], [5.669, 3.912, 8.121], [3.646, 2.682, 0.663], [1.518, 7.022, 10.032], [6.268, 10.297, 9.524], [10.092, 3.041, 6.59], [8.746, 4.927, 1.208], [6.526, 3.591, 1.398], [10.349, 9.455, 0.944], [8.81, 10.435, 10.134], [7.251, 11.168, 5.168], [7.0, 4.69, 10.286], [10.833, 8.943, 9.676], [11.127, 0.122, 2.379], [3.456, 3.997, 4.157], [1.347, 2.353, 10.529], [6.536, 0.434, 0.903], [11.007, 5.953, 0.466], [10.114, 2.726, 1.842], [3.414, 3.673, 9.371], [5.376, 2.096, 3.053], [8.213, 7.791, 4.414], [1.342, 0.604, 8.414], [5.188, 8.713, 5.067], [1.585, 1.913, 2.723], [3.358, 3.913, 6.847], [4.156, 5.97, 2.615], [5.784, 0.144, 7.234], [6.016, 4.55, 3.795], [3.422, 1.7, 5.346], [9.978, 6.747, 2.741], [2.135, 7.347, 6.079], [10.344, 1.655, 4.218], [2.035, 7.01, 1.479], [8.804, 7.371, 0.386], [8.4, 1.045, 7.429], [2.812, 10.571, 6.615], [10.236, 4.15, 4.227], [4.642, 6.075, 5.385], [6.843, 8.953, 1.061]], "Si": [[4.657, 9.354, 3.724], [9.741, 7.706, 4.045], [2.783, 0.187, 5.251], [11.053, 3.916, 5.621], [4.585, 5.32, 4.045], [2.449, 10.617, 8.187], [10.004, 10.124, 2.368], [0.524, 1.048, 3.616], [6.822, 3.517, 9.174], [7.183, 7.587, 0.288], [6.535, 3.26, 3.029], [9.268, 2.378, 7.776], [7.373, 11.147, 6.763], [2.68, 3.394, 10.752], [0.662, 6.85, 6.293], [3.66, 7.219, 1.658], [6.961, 10.366, 1.795], [9.658, 6.286, 1.253], [1.375, 6.217, 0.241], [9.637, 2.885, 3.341], [10.265, 10.057, 10.657], [7.232, 4.884, 0.669], [5.157, 10.314, 8.389], [4.149, 4.505, 8.143], [2.852, 3.252, 5.507], [0.482, 1.338, 9.537], [0.827, 8.066, 9.012]]}}, "run_times": ["melt and quench on the learned potential PET-MAD-S 1.6 (with VASP's single points, to correct its pressure), 6 runs (99 to 102 atoms): 4,690 to 7,009 s each on 4 vCPUs (AMD EPYC).", "r²SCAN+rVV10 relaxation in VASP, 6 runs (99 to 102 atoms): 214 to 910 s each on 16 vCPUs (AMD EPYC, Intel Xeon).", "r²SCAN response to a field in VASP, 4 runs (100 to 102 atoms): 671 to 860 s each on 16 vCPUs (Intel Xeon).", "r²SCAN+rVV10 force constants in VASP, 4 runs (100 to 102 atoms): 376 to 651 s each on 16 vCPUs (AMD EPYC, Intel Xeon).", "r²SCAN+rVV10 elastic constants in VASP, 6 runs (99 to 102 atoms): 599 to 1,006 s each on 16 vCPUs (AMD EPYC, Intel Xeon).", "HSE06 levels in VASP, 4 runs (100 to 102 atoms): 124 to 353 s each on 16 vCPUs (AMD EPYC, Intel Xeon).", "r²SCAN optical spectrum in VASP, 4 runs (100 to 102 atoms): 327 to 586 s each on 16 vCPUs (AMD EPYC, Intel Xeon).", "r²SCAN response to a field in VASP (again, by damped steps, as the Born charges had missed their sum rule), 3 runs (100 to 102 atoms): 1,898 to 2,215 s each on 16 vCPUs (AMD EPYC)."]}